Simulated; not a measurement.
{"formula": "SrMg(CO3)2", "space_group": "R-3", "property": "lattice thermal conductivity", "of": {"temperature_K": 600}, "method": {"name": "the phonons' Boltzmann equation with three-phonon, four-phonon and isotope scattering, and wave-like tunnelling between branches, on forces from r²SCAN", "program": "The DFT code, phono3py 4.13 and FourPhonon 1.3, with our own scripts for the force constants", "known_error": "In our tests near 300 K, some in PBEsol, crystals that were too anharmonic for this method or had imaginary modes came out at 0.3 to 4 times the measured value."}, "notes": ["The crystal is taken as perfectly ordered, and any mixing of its elements on one kind of site, as in a solid solution, would usually lower the conductivity, and greatly if their masses differ widely.", "Wavevectors q are in the reciprocal axes of the conventional cell.", "The remaining notes are on the crystal's structure and ground state.", "The gap in r²SCAN is typically 20 to 30% too narrow, by our tests."], "caution": "Some of these results are doubtful; see the notes after them.", "structure": {"cell": {"a": 4.912, "c": 16.458}, "sites": [["Sr", "3a", 0, 0, 0], ["Mg", "3b", 0, 0, 0.5], ["C", "6c", 0, 0, 0.2397], ["O", "18f", 0.0469, 0.4406, 0.908]], "relaxed_in": "r²SCAN", "starting_structure": "a calculated one, made by putting other elements into a structure from the Materials Project or the Crystallography Open Database and relaxing it with the learned potential PET-OMat"}, "values": {"conductivity_W_per_m_K": null}, "ground_state": {"method": "r²SCAN", "program": "dft", "energy_above_hull_meV_per_atom": 10, "magnetic_order": "none"}, "notes_on_the_results": {"notes": ["The conductivity isn't settled, since the calculation gives its phonons a mean width of 12.6% of their frequencies, which is too wide for the method, whose limit is 8%. That width may be the method's error, since the crystal has stiff bonds, with phonons up to 1576 cm⁻¹, and where such bonds swing, as in a molecular ion, this method can overstate four-phonon scattering. Without four-phonon scattering, whose calculated rates are unsure once they are so high, the mean width would be 5.6%. The fitted force constants give no imaginary phonon.", "The solution itself came to 1.44 W/(m K), as a mean over directions. That and the figures below may be far off, and count as no values. In our tests, crystals that were too anharmonic mostly came out at 0.4 to 0.9 times their measured conductivities, but CuI at 4 times. The force constants were fitted to the forces in 142 randomly displaced supercells, with Born charges found by perturbation theory with r²SCAN.", "By direction, the solution came to 1.64 W/(m K) in the plane of a and b, and 1.02 along c.", "The heat capacity is 2.98 MJ/(m³ K). In displacements as large as classical thermal motion's, the cubic forces are 18% of the harmonic ones. The strongest bonds set that figure, which says little of a loosely held atom. Over all the modes, most of which carry little heat, the phonons' widths are on average 12.6% of their frequencies, and would be 5.6% without four-phonon scattering. Four-phonon collisions make 44% of the scattering of those that carry the heat.", "Half of the heat is carried by phonons below 61 cm⁻¹, and nine tenths below 254, in a spectrum that reaches 1576 and whose widest gap runs from 1113 to 1429. Half is carried by free paths of over 2.6 nm, in modes that hold 0.79% of the heat capacity. Half is carried by phonons that are faster than 3.1 km/s, and half by those that live longer than 0.84 ps. These medians follow whichever modes still carry the heat, so more scattering can raise them.", "By frequency, in steps of 50 cm⁻¹ from zero, the shares of the heat are 29, 37, 10, 7, 5, 5, 0 and 3%, with 3% above 400. By branch, counted from the lowest at each wavevector, the first 6 carry 19, 26, 22, 4, 3 and 4%, and the other 24 together 21%.", "These are the 8 modes with the largest shares of the heat on this mesh of 1,089 wavevectors, each with its number of equivalent wavevectors, its frequency, speed and lifetime, and their joint share: branch 3 at q = (1/11, 0, 0), ×6, 53 cm⁻¹, 7.2 km/s, 3.5 ps, 7.9%; branch 2 at q = (1/11, 0, 0), ×6, 32 cm⁻¹, 4.6 km/s, 5.4 ps, 5.0%; branch 2 at q = (1/11, 0, 1/3), ×6, 30 cm⁻¹, 3.4 km/s, 9.1 ps, 4.1%; branch 3 at q = (0, 1/11, 1/3), ×6, 58 cm⁻¹, 6.3 km/s, 2.5 ps, 3.7%; branch 3 at q = (0, 0, 1/3), ×2, 35 cm⁻¹, 5.1 km/s, 7.9 ps, 3.1%; branch 3 at q = (1/11, 0, 1/3), ×6, 65 cm⁻¹, 6.3 km/s, 1.6 ps, 2.4%; branch 2 at q = (0, 1/11, 1/3), ×6, 39 cm⁻¹, 5.0 km/s, 2.1 ps, 2.0%; branch 1 at q = (1/11, 0, 0), ×6, 18 cm⁻¹, 2.9 km/s, 5.4 ps, 1.9%. The modes nearest Γ also stand for the longer waves that the mesh misses, so their shares, and those of the lowest frequencies, depend on the mesh. The four-phonon rates are sampled at random, so the lifetime and share of a mode that is scattered mostly that way can be far off.", "It would be 59% higher without four-phonon scattering, the same with one isotope of each element, and the same by relaxation times, which treat every collision as resisting the flow. Tunnelling between modes gives 43% of it, or 0.62 W/(m K), which is left out of the shares of the heat above. Our own correction for the longest sound waves, which phono3py's mesh samples poorly, gives 8% of the conductivity. In grains of 100 nm, whose walls scatter every phonon, it is 1.36 W/(m K), or 94% as much. That includes 0.62 W/(m K) of tunnelling, which was calculated again with the walls' scattering added to the modes' widths. Of the heat in those grains, tunnelling aside, half is carried below 65 cm⁻¹ and nine tenths below 263, and the lowest three branches carry 64%. With tunnelling, the conductivity within such a grain is 1.57 W/(m K) along a, 1.57 along b and 0.93 along c. Tunnelling isn't calculated again for the mean values without four-phonon scattering and with one isotope of each element, but is held at 0.62 W/(m K).", "By the fitted force constants, the lowest optical mode at Γ is 92 cm⁻¹, with 63% of its kinetic energy on O and 33% on Sr; and the lowest mode of the waves that double the cell, at q = (0, 1/2, 1), is 22 cm⁻¹, moving the atoms mostly perpendicular to c, with 48% of its kinetic energy on Sr and 42% on O. Under 40 cm⁻¹ the fit can be off by tens of cm⁻¹, and can hide a weak instability. A mode can be low because its atoms are heavy, so these shares needn't show which atom is held most loosely.", "At 600 K its phonons are strongly damped. Heat then also shifts their frequencies, which is left out, and can change the value by a third or more. The widths and the four-phonon share may be too high, and the conductivity too low, since the crystal has stiff bonds, with phonons up to 1576 cm⁻¹, and where such bonds swing, as in a molecular ion, this method can overstate four-phonon scattering.", "In its harmonic spectrum, by frozen waves, a mode at Γ or on the zone's boundary is too soft, beside the calculation's noise, to be sure of its frequency or that it's real."]}, "run_times": {"this_property": ["Drawing of randomly displaced supercells: 1 s on 4 vCPUs (AMD EPYC).", "r²SCAN single point, 142 runs: from 5 s (30 atoms, 6 k-points) to 21 s (50 atoms, 2×2×2 k-mesh) on 4 vCPUs (AMD EPYC), summing to 31 min.", "r²SCAN single point, 4 runs (50 atoms, 12 k-points): 10 to 12 s each on 16 vCPUs (AMD EPYC), summing to 44 s.", "r²SCAN DFPT permittivity and Born charges with their ground state (10 atoms, 81 k-points, further k-points of its own for the field's response): 6 s on 16 vCPUs (AMD EPYC).", "phono3py and FourPhonon, phonon Boltzmann transport with three-phonon scattering and randomly sampled four-phonon processes, after a fit of force constants to given forces (10 atoms, 1,089 three-phonon q-points): 3.3 min on 16 vCPUs (Intel Xeon).", "Together these used 3.1 vCPU-hours."]}}